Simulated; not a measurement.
{"formula": "Ti2CoIr", "space_group": "Fm-3m", "property": "magnetic ground state among collinear orders", "method": {"name": "r²SCAN", "program": "dft", "known_error": "On metals of V to Ni other than oxides and halides in our tests, it told rightly whether a magnet has a net moment or is an antiferromagnet in 82 of 96, made strong magnets' net moments 14% too large on average, and gave moments to 13 of 22 that have no magnetic order. Its competing phases and elements may have used any of our builds. Put on one zero, their energies agreed within 0.13 meV per atom in nine of ten, but about one magnetic run in fifty ended in another state."}, "notes": ["The moments are spins alone, and a site's is that within a sphere whose radius is about 0.4 of its atom's shortest bond.", "The values with spin–orbit coupling rest on a further run, with no atom moved and the spins started along c. All the others leave it out.", "The polarisation is averaged over about 0.1 eV.", "Moments that are too large can reverse the polarisation's sign, as they do in iron.", "In our tests r²SCAN made most magnetic metals' net moments too large, a few by over half. A weak moment can be several times too large, and even a large one may not be real."], "caution": "Some of these results are doubtful; see the notes after them.", "structure": {"cell": {"a": 6.107}, "sites": [["Ti", "8c", 0.25, 0.25, 0.25], ["Co", "4a", 0, 0, 0], ["Ir", "4b", 0.5, 0.5, 0.5]], "relaxed_in": "r²SCAN", "starting_structure": "a calculated one from the Materials Project"}, "values": {"magnetic_order": "ferromagnetic", "kind_of_order_is_decided_in_this_method": true, "net_moment_μB_per_formula_unit": 1.69, "magnetisation_T": 0.35, "site_moments_μB": {"Ti": 0.05, "Co": 1.63, "Ir": 0.13}, "spin_polarisation_at_fermi_level_percent": 66, "with_spin_orbit": {"sizes_of_spin_moments_μB": {"Co": 1.63}, "net_spin_moment_μB_per_formula_unit": 1.69}, "without_it_on_the_same_k_points": {"sizes_of_spin_moments_μB": {"Co": 1.63}, "net_spin_moment_μB_per_formula_unit": 1.69}, "list_of_orders": [{"order": "parallel spins", "energy_meV_per_magnetic_atom": 0}, {"order": "spins opposed in 1/4 of the Co–Co pairs at 4.32 Å and half at 6.11 Å", "energy_meV_per_magnetic_atom": 18.1}, {"order": "spins opposed in half of the Co–Co pairs at 4.32 Å and all at 6.11 Å", "energy_meV_per_magnetic_atom": 26}, {"order": "spins opposed in 2/3 of the Co–Co pairs at 4.32 Å and 1/3 at 6.11 Å", "energy_meV_per_magnetic_atom": 41}]}, "ground_state": {"method": "r²SCAN", "program": "dft", "energy_above_hull_meV_per_atom": 0}, "notes_on_the_results": {"notes": ["By their coarse meshes of k-points, the list's energies can be several meV off.", "This is the lowest state found from six collinear starts. The list's distances and energies, per Co, are from rougher runs with fewer k-points, on the structure relaxed from parallel spins. With the full k-points, and relaxed only where that promised a gain, the best other state of short period (spins opposed in half of the pairs at 4.32 Å and all at 6.11 Å) lies 26 meV per Co higher. An order that turns over less often, as with two layers up and two down, or unevenly, as with one spin in four, lies closer to parallel spins, at +14.1 meV per Co with the full k-points, but isn't counted as the best other state. The list leaves out further states, from +43 up."]}}